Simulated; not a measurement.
{"property": "binding of a point defect to a dislocation", "host": "GaAs", "host_structure": "zinc-blende", "dislocation": "90° Shockley partial", "burgers_vector": "1/6⟨112⟩, 2.31 Å long", "line": "⟨110⟩", "glide_plane": "{111}", "core": "As core", "form": "glide set, with the double-period reconstruction", "defect": "Be in place of Ga", "series": ["Substitutes for Ga, and its vacancy, at the 90° Shockley partial (As core; double period) in GaAs, by defect", "Be in place of Ga at the dislocations of GaAs, by dislocation"], "definition": "The defect's energy in the perfect crystal less that at its best place found at the core, each over the same cell without it, so that a positive value means attraction. The defect is defined by the atoms added and removed, and may take any shape. The main value has the Fermi level at the middle of each method's own gap, and on each side the charge that HSE06 makes stable there, among those found. The cores' own bands keep their filling.", "cell": "A periodic cell of 576 atoms, 16.0 Å long along the line, has two straight dislocations of opposite sign, joined by a ribbon of intrinsic stacking fault. Each lies 20 Å from the nearest other, and the cell was strained to cancel its mean stress, except along the line. The two cores are chemically unlike, and can carry opposite charges, which shifts each one's electrostatic potential. One dislocation takes the defect.", "method": "Plane-wave PAW DFT in our DFT code, at 0 K, with no vibrations or spin–orbit coupling. Every run has a cutoff of 330 eV (the middle of its fade, and below the program's default for many elements), with our DFT code's larger frozen core for As, and Gaussian smearing of 0.01 eV. r²SCAN relaxed the structures, at its own lattice. The values in HSE06 and a dielectric-dependent r²SCAN hybrid (8.6% exact exchange, which is 1/ε∞ in r²SCAN) are single points on those. Each supercell's energy follows our DFT code's search for lower electronic states, magnetic ones included. The reference is a perfect supercell of 576 atoms with the same length along the line. Forces are under 0.02 eV/Å, at the k-point (¼, ¼, ¼). Charged cells have Kumagai and Oba's correction, with r²SCAN's static permittivity (a mean of 13.7), and the two cells are aligned by the potential at the atoms farthest from the cores. A charge counts only where our own test finds its carriers bound to the defect, and not spread through the cell or along a core. A carrier that only a hybrid's own relaxation would trap is missed.", "search": "At the core the learned potential PET-MAD made 65 relaxations, from unlike sites and from random leaps. At each charge of the main search another learned potential relaxed 45 starts. DFT relaxed 15 structures: the lowest of those and some sites picked for their strain or bonding, and at other charges its own lowest and some with a bond opened. The perfect crystal was searched likewise, with 3 in DFT.", "known_errors": "This kind of calculation missed its small check against measurements. In Si, r²SCAN binds neutral O 44% and neutral B 90% more strongly than measured, and neutral Au 53% more weakly, though measurements average over sites. A weaker check of sites, mostly against images of nitride alloys, passed with 9 of 10: in eight cases in GaN, AlN and diamond (four from one experiment) r²SCAN puts the solute on the observed side of the core, as its size alone would, and in GaN it picks the dislocation that gathers more Al, but not the one that gathers more Mg. Binding energies in other hosts, and the charge levels, are unchecked. In 15 repeats, a cell with 1.8 times the atoms changed r²SCAN's binding by 0.025 eV (3%) on average, and by up to 0.08 eV (20%) for a charged dopant in GaAs. In 5, a longer line changed it by 0.016 eV (1%) on average. In 29 random cases, two searches from different seeds, one twice as wide and neither with exchanges of atoms, gave main values within 0.05 eV in 25. For a vacancy and an interstitial in SiC they differed by 0.6 and 0.7 eV (19 and 66%). In 6 cases the energy at some charge differed by over 0.1 eV, so the other charges and the levels are less sure. On 67 bindings in 14 semiconductors, r²SCAN in VASP differed by 0.024 eV (2%) on average, and at most by 0.18 eV (43%), for Cu in InP. That leaves out five in which VASP ended in another spin state, and those in which it gave no value. In 58 tests of r²SCAN, PBEsol and RPBE on small cells, these settings gave forces within 0.5% of those at 600 eV with the default cores.", "doubts": ["A charged defect's binding here includes the electrostatic potential of a charged line, which depends on the distance to the other core, and in a real crystal on its screening."], "charge": {"at_the_core": -1, "in_the_perfect_crystal": -1}, "binding_energy_eV": {"r²SCAN": 0.39, "HSE06": 0.41, "dielectric-dependent r²SCAN hybrid": 0.42}, "agreement": "All find attraction. They span 0.03 eV, or 7% of their mean size.", "by_charge": {"+1": {"r²SCAN at the core": "leaves holes in a band", "r²SCAN in the perfect crystal": "leaves holes in a band"}, "0": {"r²SCAN at the core": "leaves holes in a band", "r²SCAN in the perfect crystal": "leaves holes in a band"}, "−1": {"r²SCAN at the core": "4 As at 2.26–2.38 Å, 0.0 μB", "r²SCAN in the perfect crystal": "4 As at 2.29 Å, 0.0 μB", "binding_eV": {"r²SCAN": 0.39, "HSE06": 0.41}}}, "charge_levels": {"about": "Transitions between the charges that count, in eV above the perfect crystal's valence edge, so with no shallow, hydrogen-like ones. HSE06 has only the charges that r²SCAN makes stable in or near its gap, at the core or in the crystal. The core's are given only within the window in which the clean core stays neutral, as judged by the clean array's bands and by opening a bond to trap two carriers. Here it's narrowed by a deeper trap, which separate runs found by relaxing a guest's charged form without the guest.", "r²SCAN": {"crystal's_gap": 0.96, "in_the_perfect_crystal": "none found", "window": [0.2, 0.51], "at_the_core": "none found", "binding_eV_with_the_Fermi_level_at_the_window's_ends": [0.39, 0.39]}, "HSE06": {"crystal's_gap": 1.36, "in_the_perfect_crystal": "none found", "window": [0.25, 0.78], "at_the_core": "none found", "binding_eV_with_the_Fermi_level_at_the_window's_ends": [0.41, 0.41]}}, "by_place": {"about": "r²SCAN's binding at each unlike place that it relaxed, with the charge −1 there and in the perfect crystal.", "columns": ["x from the core's middle (Å)", "y", "the clean site's volume (% over the crystal's)", "nearest atoms", "binding (eV)"], "rows": [[1.0, 0.5, 3.0, "4 As at 2.26–2.38 Å", 0.39], [-0.5, 0.4, 3.0, "4 As at 2.26–2.40 Å", 0.39], [-3.1, -3.0, -3.6, "4 As at 2.23–2.28 Å", 0.36], [0.3, -3.0, -1.3, "4 As at 2.22–2.35 Å", 0.35], [-2.1, -6.2, -3.8, "4 As at 2.24–2.27 Å", 0.27], [2.6, 3.7, 6.0, "4 As at 2.28–2.48 Å", 0.11], [-11.3, -9.4, 0.1, "4 As at 2.29–2.30 Å", 0.01, "between the dislocations"]]}, "structures_in_r²SCAN": {"about": "Of the main states. Atoms are given in Å from the guest, with z along the line, and at the core y normal to {111}. The crystal's nearest neighbours are 2.45 Å apart. A Löwdin charge depends on its basis, and suits only a comparison of the two places.", "clean_core": {"period_ang": 8.02, "in_8.02_ang_of_line": {"rings_of_3_4_5_or_7_atoms": {"5": 4, "7": 8}, "atoms_without_their_four_usual_neighbours": {"As bonded to 1 As and 3 Ga": 4}}, "shortest_and_longest_bonds_ang": {"Ga–As": [2.39, 2.58], "As–As": [2.51, 2.51]}, "least_and_greatest_bond_angle_deg": [94, 133]}, "at_the_core": {"ang_from_the_core's_middle": 1.1, "side": "level with its middle", "clean_site's_Voronoi_volume_percent_over_the_crystal's": 3.0, "clean_site's_neighbours": {"As": 4}, "electron's_potential_energy_at_the_clean_site_over_the_far_atoms'_eV": -0.45, "nearest_atoms": "4 As at 2.26–2.38 Å", "ang_off_its_site": 0.05, "host_atoms_that_moved_over_0.3_bonds": 0, "Lowdin_charge_e": 1.36, "moment_added_to_the_cell_muB": 0.0, "charge_correction_eV": 0.05, "atoms": ["Be 0.00 0.00 0.00", "As -1.30 -0.99 -1.56", "As 2.07 -0.85 -0.50", "As -0.63 2.25 -0.27", "As -0.12 -0.96 2.17", "Ga 3.34 -0.02 1.41", "Ga 1.63 3.25 -0.39", "As -3.65 -1.02 -0.66", "Ga -0.67 -3.36 1.79", "Ga 3.11 -0.01 -2.50", "Ga -1.92 3.18 1.62", "As 2.14 -1.01 3.30", "As 2.89 2.42 1.58", "Ga -0.87 -3.39 -2.16", "Ga 2.51 -3.29 -0.42", "Ga -1.48 -0.03 -3.90", "Ga -1.47 -0.04 3.98", "As 0.32 -4.26 -0.25", "Ga -1.92 3.18 -2.24"]}, "in_the_perfect_crystal": {"nearest_atoms": "4 As at 2.29 Å", "ang_off_its_site": 0.0, "host_atoms_that_moved_over_0.3_bonds": 0, "Lowdin_charge_e": 1.36, "moment_added_to_the_cell_muB": 0.0, "charge_correction_eV": 0.05, "atoms": ["Be 0.00 0.00 0.00", "As 0.00 2.29 0.00", "As -2.16 -0.76 0.00", "As 1.08 -0.76 -1.87", "As 1.08 -0.76 1.87", "Ga -3.42 -0.02 -1.95", "Ga -1.12 3.23 -1.95", "Ga -2.30 -3.20 0.00", "Ga -3.42 -0.02 1.96", "Ga -1.12 3.24 1.96", "Ga 1.15 -3.20 -1.99", "Ga 1.15 -3.20 1.99", "Ga 2.26 3.24 0.00", "Ga 3.41 -0.02 -1.99", "Ga 3.41 -0.02 1.99", "Ga 0.03 -0.02 -3.95", "Ga 0.03 -0.02 3.95"]}}, "run_times": ["r²SCAN relaxation of the host alone in the dipole's cell, with a search for lower electronic states, in our DFT code (576 atoms): 49 s on one H100.", "a search of a defect's sites and shapes, with the learned potential PET-MAD, 2 runs (576 atoms): 124 to 148 s each on 16 vCPUs (AMD EPYC, Intel Xeon).", "r²SCAN relaxation of the defect in the dipole's cell, with a search for lower electronic states, in our DFT code, 12 runs (576 atoms): 44 to 77 s each on one H200.", "r²SCAN relaxation of the defect in the dipole's cell, with a search for lower electronic states, in our DFT code, 3 runs (576 atoms): 50 to 75 s each on one H100.", "relaxations with a learned potential, and not DFT, 6 runs (576 atoms): 4 to 8 s each on one shared H100.", "HSE06 single point of the defect in the dipole's cell, with a search for lower electronic states, in our DFT code, 2 runs (576 atoms): 97 to 98 s each on one H100.", "HSE06 single point of the host alone in the dipole's cell, with a search for lower electronic states, in our DFT code (576 atoms): 87 s on one H200.", "r²SCAN relaxation of carriers that the clean core traps, in the dipole's cell, with a search for lower electronic states, in our DFT code, 2 runs (576 atoms): 57 to 72 s each on one H200.", "HSE06 single point of carriers that the clean core traps, in the dipole's cell, with a search for lower electronic states, in our DFT code (576 atoms): 92 s on one H200.", "dielectric-dependent r²SCAN hybrid single point of the defect in the dipole's cell, with a search for lower electronic states, in our DFT code (576 atoms): 131 s on one H200.", "dielectric-dependent r²SCAN hybrid single point of the host alone in the dipole's cell, with a search for lower electronic states, in our DFT code (576 atoms): 120 s on one H200.", "r²SCAN relaxation of the host alone in the perfect supercell, with a search for lower electronic states, in our DFT code (576 atoms): 41 s on one H100.", "r²SCAN relaxation of the defect in the perfect supercell, with a search for lower electronic states, in our DFT code, 3 runs (576 atoms): 48 to 88 s each on one H200.", "HSE06 single point of the defect in the perfect supercell, with a search for lower electronic states, in our DFT code (576 atoms): 93 s on one H200.", "HSE06 single point of the host alone in the perfect supercell, with a search for lower electronic states, in our DFT code (576 atoms): 87 s on one H200.", "dielectric-dependent r²SCAN hybrid single point of the defect in the perfect supercell, with a search for lower electronic states, in our DFT code (576 atoms): 117 s on one H200.", "dielectric-dependent r²SCAN hybrid single point of the host alone in the perfect supercell, with a search for lower electronic states, in our DFT code (576 atoms): 114 s on one H200."]}